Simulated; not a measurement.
{"formula": "ScTi4Co5", "space_group": "P4/mmm", "property": "plasma frequency and Fermi velocity", "method": {"name": "r²SCAN", "program": "The DFT code and BoltzTraP2 26.3.1", "known_error": "In our tests on 28 metals, its plasma frequencies missed the measured ones by 13% in the median and were mostly too high, most of all in the magnets Fe and FeSn, at 1.7 and 2.6 times the measured."}, "notes": ["BoltzTraP2 interpolated the bands from 156 irreducible k-points. The sums over the Fermi surface are at 300 K, without spin–orbit coupling. The plasma frequency is Drude's, unscreened. All electrons are taken to have one mean free path λ, which isn't calculated. Correlations that make electrons heavier are left out.", "These are the figures of the magnetic order that is given, and can change much with that order.", "The remaining notes are on the crystal's structure and ground state.", "r²SCAN puts the magnetic metals Cr, Fe and Co too low in energy beside many of their compounds, so one that has been made can seem unstable, most of all where that element is among its competing phases.", "r²SCAN can give a metal moments that are too large, or that the real one lacks, and can choose the wrong order."], "values": {"plasma_frequency_eV": 3.77, "rms_fermi_velocity_1e5_m_per_s": 3.82, "resistivity_times_mean_free_path_1e-16_ohm_m2": 14.1, "lowest_plasma_frequency_eV": 3.54, "highest_plasma_frequency_eV": 3.88, "resistivity_times_mean_free_path_along_best_axis_1e-16_ohm_m2": 12.9, "resistivity_times_mean_free_path_along_worst_axis_1e-16_ohm_m2": 17.1, "spin_polarisation_of_current_percent": 66}, "structure": {"cell": {"a": 3.013, "c": 15.179}, "sites": [["Sc", "1a", 0, 0, 0], ["Ti", "2g", 0, 0, 0.2047], ["Ti", "2g", 0, 0, 0.402], ["Co", "1d", 0.5, 0.5, 0.5], ["Co", "2h", 0.5, 0.5, 0.1147], ["Co", "2h", 0.5, 0.5, 0.3054]], "relaxed_in": "r²SCAN", "starting_structure": "a calculated one from the Alexandria database"}, "ground_state": {"method": "r²SCAN", "program": "dft", "energy_above_hull_meV_per_atom": 2, "magnetic_order": "ferromagnetic"}, "notes_on_the_results": {"notes": ["The plasma frequency is 3.88 eV in the ab plane and 3.54 along c, with a root mean square of 3.77.", "The resistivity times λ is 12.9 × 10⁻¹⁶ Ω m² in the ab plane and 17.1 along c, with a harmonic mean of 14.1.", "The mean plasma frequency is 3.43 eV for the majority spin and 1.56 eV for the minority spin, which add in squares. In these sums the two spins have 0.42 and 0.09 states per eV and atom, with root-mean-square velocities of 3.82 and 3.77 × 10⁵ m/s. With one relaxation time, the current's spin polarisation is 66%, in favour of the majority spin."]}, "run_times": {"this_property": ["r²SCAN single point with band energies, 3 runs (10 atoms, 676 k-points, spin-polarised): from 15 s (bands at 70 k-points) to 39 s (bands at 320 k-points) on 16 vCPUs (AMD EPYC), summing to 73 s.", "BoltzTraP2, band interpolation and Boltzmann transport, 2 runs (10 atoms): 7 s (16 bands, 156 irreducible k-points) and 8 s (17 bands, 70 irreducible k-points) on 4 vCPUs (AMD EPYC).", "Together these used 20 vCPU-minutes."]}}